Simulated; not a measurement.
{"formula": "Pd2AuZn5", "space_group": "I4/mmm", "property": "Bader charges", "method": {"name": "r²SCAN, with Bader's analysis of the density", "program": "our DFT code", "known_error": "In our tests on over 100 crystals, our DFT code's and VASP's mean charges of an element differed by 0.01 e in the median, and by about 0.3 e at most, in perchlorates, where our DFT code's match a calculation with all the electrons."}, "notes": ["Sites are numbered by element in the order of the structure's list, and are given only where an element's atoms differ by 0.05 e or more.", "A Bader charge is not an oxidation state: in a salt it's usually smaller, and in an alloy it also counts how the atoms share the space.", "Our own script averages the atoms' charges, and gives any maximum of the density on a bond between two like atoms of a non-metal or metalloid to those atoms.", "Electrons between the atoms, as in an electride, count as an atom's unless the density has a maximum there.", "The values leave out spin–orbit coupling."], "values": {"mean_charges_e": {"Pd": -0.5, "Au": -0.91, "Zn": 0.38}, "charges_of_unlike_sites_e": {"Zn1": 0.24, "Zn2": 0.42}, "mean_basin_volumes_Å3": {"Pd": 16.7, "Au": 21.2, "Zn": 12.3}}, "structure": {"cell": {"a": 4.085, "c": 13.89}, "sites": [["Pd", "4e", 0, 0, 0.2507], ["Au", "2a", 0, 0, 0], ["Zn", "2b", 0, 0, 0.5], ["Zn", "8g", 0, 0.5, 0.131]], "relaxed_in": "r²SCAN", "starting_structure": "a calculated one from the Alexandria database"}, "ground_state": {"method": "r²SCAN", "program": "our DFT code", "energy_above_hull_meV_per_atom": 36, "magnetic_order": "none"}, "run_times": {"this_property": ["Our DFT code, r²SCAN single point with Bader charges (8 atoms, 800 k-points): 20 s on 4 vCPUs (AMD EPYC)."]}}